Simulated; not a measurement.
{"property": "binding energies and charge levels of a defect pair", "host": "β-Si₃N₄", "formula": "Si3N4", "space_group": "P6_3/m", "defect": "Mg on a site of Si next to Ti on a site of Si", "symbol": "Mg_Si–Ti_Si", "method": "The defects' values and the gaps are calculated by DFT, and not measured. The main ones are the hybrid HSE06's, with PBE0's and r²SCAN's beside them where those were obtained. The program is the DFT code (and for some runs version 0.2.0), a plane-wave PAW code, at 420 eV, with one mean-value k-point in each supercell. In every functional the cell is held at r²SCAN's lattice, and the host's sites and the distances between them are r²SCAN's. At each charge r²SCAN relaxed many starts in the small cell (sites, bonds made or broken, spins and random moves), and the best of those in the main cell. HSE06 then relaxed the best few at the charges that might be stable, with further starts where a carrier might settle on one atom. PBE0, whose gap is wider, relaxed HSE06's lowest states again. Charged cells have Kumagai and Oba's correction (Phys. Rev. B 89, 195205), by our own code, with the static permittivity. Band edges are the perfect crystal's in the same functional, a hybrid's from a coarse mesh plus r²SCAN's change to a fine one, and they aren't shifted to the measured gap. As a check of the size, r²SCAN's lowest structures were relaxed again in the large cell. There is no spin–orbit coupling, dispersion term or vibrational energy. Each run's spin is collinear and fixed. Open shells with no net spin were tried only on dangling bonds in a covalent crystal, or where some moments had turned over by themselves. Holes on separate anions were mostly tried only with parallel spins, so their net spin is undecided.", "known_error": "Against 60 measured levels of pairs, most of them in Si and none a deep one in an oxide, this method's HSE06 missed by 0.09 eV on average and by at most 0.42, so close levels or spins may be in the wrong order, and 14 of the 60 came out metastable or at or beyond a band's edge. Against 18 measured binding energies HSE06 missed by 0.21 eV on average and by at most 0.74, nearly always binding too strongly. Other functionals' values weren't checked against measurements. Levels in wide-gap oxides and nitrides are probably less sure, since they move with the share of exact exchange. The large cell moved about 95% of r²SCAN's levels and bindings by 0.09 eV or less, though it tends to move a layered host's further. Searching 61 defects again, with three times the random moves, found a lower state in HSE06 for 5 of them, by 0.2 to 0.5 eV, and at 7 of 183 stable charges.", "definitions": "The two parts are nearest neighbours of their kinds of site, and an interstitial lies beside its partner or on an atom beside it. A binding energy is the separate parts' energy less the pair's, so it's positive where they attract. At a fixed charge the parts share it in the cheapest way that their counted states allow, which may leave a hole (h⁺) or an electron (e⁻) to the crystal. At a given Fermi level each has its own stable charge, and electrons come and go at that level. A neutral defect is the lowest of its neutral state and its charged ones with their carriers given to the crystal, at the band's edge or self-trapped. Each charge has the lowest sites, shape and spin that were found for it, so a level may join states on unlike sites. Levels are thermodynamic. Stable charges, structures and unlabelled values are HSE06's. A level at or just beyond an edge is of a localised state, and may lie inside the real gap, above all where HSE06's is too narrow. Another functional's values are for the same charges, from its own valence band, and may lie outside its own gap. They're left out where no such state was obtained in it, or its lowest isn't counted. A state isn't counted if a carrier has over 30% of its weight spread on the far half of the atoms, so shallow, hydrogen-like levels are missing, and such a donor or acceptor shows as charged across the gap. Nor is one in which the host breaks down at an extreme charge, by joining its anions with more holes than the parts bring or by further atoms leaving their sites, though most that have a milder charge's shape do count, as do most pairs with v_O at +2. Such states weren't searched in full. A state's energy is its cell's less the perfect cell's, with its electrons exchanged at the valence band's top and no reservoir for its atoms. Its nearest atoms are in Å from its middle. An atom's moment is the spin in its share of the cell, which can be a neighbour's dangling bond's. A small v is a vacancy.", "notes_with_values_in_HSE06_unless_they_name_another_method": ["Some of these results are doubtful; see the notes after them."], "band_gap_eV": {"HSE06": 5.78, "PBE0": 6.54, "r2SCAN": 4.99}, "binding_energies": {"at_fixed_charge": [{"reaction": "Mg_Si(0) + Ti_Si(0) + h⁺ → Mg_Si–Ti_Si(+1)", "binding_eV": {"HSE06": 0.79}}, {"reaction": "Mg_Si(0) + Ti_Si(0) → Mg_Si–Ti_Si(0)", "binding_eV": {"HSE06": 0.63, "PBE0": 0.64, "r2SCAN": 0.06, "r2SCAN_in_the_large_cell": 0.06}}, {"reaction": "Mg_Si(-1) + Ti_Si(0) → Mg_Si–Ti_Si(-1)", "binding_eV": {"HSE06": 0.1, "PBE0": 0.1, "r2SCAN": 0.08, "r2SCAN_in_the_large_cell": 0.08}}, {"reaction": "Mg_Si(-2) + Ti_Si(0) → Mg_Si–Ti_Si(-2)", "binding_eV": {"HSE06": 0.18, "PBE0": 0.18, "r2SCAN": 0.16, "r2SCAN_in_the_large_cell": 0.13}}, {"reaction": "Mg_Si(-2) + Ti_Si(-1) → Mg_Si–Ti_Si(-3)", "binding_eV": {"HSE06": -1.2, "PBE0": -1.2, "r2SCAN": -1.11, "r2SCAN_in_the_large_cell": -1.14}}], "by_fermi_level_in_HSE06": [{"fermi_level": "the valence band's top", "reaction": "Mg_Si(0) + Ti_Si(0) → Mg_Si–Ti_Si(+1) + e⁻", "binding_eV": {"HSE06": 0.79}}, {"fermi_level": "mid-gap", "reaction": "Mg_Si(-2) + Ti_Si(0) → Mg_Si–Ti_Si(-2)", "binding_eV": {"HSE06": 0.18}}, {"fermi_level": "the conduction band's bottom", "reaction": "Mg_Si(-2) + Ti_Si(-2) → Mg_Si–Ti_Si(-3) + e⁻", "binding_eV": {"HSE06": -1.58}}], "between_neutral_defects_in_HSE06": {"binding_eV": {"HSE06": 0.63}, "with_their_carriers_in_the_crystal": []}, "further_apart_in_r2SCAN": {"charge": -2, "about": "Some pairings beyond nearest neighbours, on the nearest pair's kinds of site, each relaxed once at its spin, with no search. A negative energy means that it's bound more strongly.", "pairings": [{"sites_apart_Å": 3.89, "energy_above_the_nearest_pair_eV": {"r2SCAN": -0.14}}]}}, "stable_charges_in_HSE06": [1, 0, -1, -2, -3], "charge_transition_levels": [{"transition": "(+1/0)", "above_valence_band_eV": {"HSE06": 0.16, "PBE0": 0.54, "r2SCAN": -0.17, "r2SCAN_in_the_large_cell": -0.14}, "below_conduction_band_in_HSE06_eV": 5.61}, {"transition": "(0/-1)", "above_valence_band_eV": {"HSE06": 1.07, "PBE0": 1.45, "r2SCAN": 0.25, "r2SCAN_in_the_large_cell": 0.23}, "below_conduction_band_in_HSE06_eV": 4.7}, {"transition": "(-1/-2)", "above_valence_band_eV": {"HSE06": 1.33, "PBE0": 1.71, "r2SCAN": 0.83, "r2SCAN_in_the_large_cell": 0.87}, "below_conduction_band_in_HSE06_eV": 4.45}, {"transition": "(-2/-3)", "above_valence_band_eV": {"HSE06": 4.98, "PBE0": 5.36, "r2SCAN": 4.5, "r2SCAN_in_the_large_cell": 4.52}, "below_conduction_band_in_HSE06_eV": 0.8}], "parts_alone": {"Mg_Si": {"stable_charges_in_HSE06": [0, -1, -2], "charge_transition_levels": [{"transition": "(0/-1)", "above_valence_band_eV": {"HSE06": 0.54, "PBE0": 0.91, "r2SCAN": 0.28, "r2SCAN_in_the_large_cell": 0.25}, "below_conduction_band_in_HSE06_eV": 5.24}, {"transition": "(-1/-2)", "above_valence_band_eV": {"HSE06": 1.41, "PBE0": 1.79, "r2SCAN": 0.91, "r2SCAN_in_the_large_cell": 0.92}, "below_conduction_band_in_HSE06_eV": 4.37}]}, "Ti_Si": {"stable_charges_in_HSE06": [0, -1, -2], "charge_transition_levels": [{"transition": "(0/-1)", "above_valence_band_eV": {"HSE06": 3.6, "PBE0": 3.98, "r2SCAN": 3.22, "r2SCAN_in_the_large_cell": 3.24}, "below_conduction_band_in_HSE06_eV": 2.18}, {"transition": "(-1/-2)", "above_valence_band_eV": {"HSE06": 5.4, "PBE0": 5.79, "r2SCAN": 4.75, "r2SCAN_in_the_large_cell": 4.78}, "below_conduction_band_in_HSE06_eV": 0.38}]}}, "states": [{"method": "HSE06", "charge": 1, "stable_for_fermi_levels_eV": [0.0, 0.16], "net_spin_μB": 1, "structure": "One Mg lies on a 4-fold site of Si, with 4 N at 1.91 to 2.06 Å. One Ti lies on a 4-fold site of Si, with 4 N at 1.73 to 2.10 Å. Those two atoms are 2.94 Å apart. Of the host's other atoms, these have drawn together: N–N from 2.91 to 1.55 Å. Its largest moments, in μB, are 0.74 on N.", "energy_eV": {"HSE06": -3145.596}, "of_which_Kumagai_Oba_correction_eV": 0.25, "nearest_atoms": ["Mg 0.03 0.04 1.47", "Ti -0.03 -0.04 -1.47", "N -1.04 0.38 -0.13", "N -0.95 0.37 -3.05", "N 0.22 -1.92 -1.46", "N -0.96 0.38 3.07", "N 0.24 -1.99 1.45", "N 1.86 0.68 0.77", "N 1.82 0.68 -0.79"], "next_state_found": {"method": "HSE06", "higher_by_eV": {"HSE06": 0.07}, "net_spin_μB": 1, "structure": "One Mg lies on a 4-fold site of Si, with 4 N at 1.93 to 2.08 Å. One Ti lies on a 4-fold site of Si, with 4 N at 1.73 to 2.10 Å. Those two atoms are 2.90 Å apart. Of the host's other atoms, these have drawn together: N–N from 2.91 to 1.55 Å. Its largest moments, in μB, are 0.70 on N."}}, {"method": "HSE06", "charge": 0, "stable_for_fermi_levels_eV": [0.16, 1.07], "net_spin_μB": 0, "structure": "One Mg lies on a 4-fold site of Si, with 4 N at 1.92 to 2.12 Å. One Ti lies on a 4-fold site of Si, with 4 N at 1.72 to 2.09 Å. Those two atoms are 2.92 Å apart. Of the host's other atoms, these have drawn together: N–N from 2.91 to 1.56 Å.", "energy_eV": {"HSE06": -3145.431}, "of_which_Kumagai_Oba_correction_eV": 0, "nearest_atoms": ["Mg 0.00 -0.01 1.46", "Ti 0.00 0.01 -1.46", "N -1.00 0.48 -0.15", "N -0.92 0.43 -3.04", "N 0.23 -1.88 -1.44", "N -0.90 0.51 3.09", "N 0.26 -1.92 1.45", "N 1.85 0.72 -0.78", "N 1.86 0.72 0.78"], "next_state_found": {"method": "HSE06", "higher_by_eV": {"HSE06": 0.32}, "net_spin_μB": 0, "structure": "One Ti lies on a 4-fold site of Si, with 4 N at 1.83 to 1.99 Å. One Mg lies on a 4-fold site of Si, with 4 N at 1.91 to 2.11 Å. Those two atoms are 3.08 Å apart. Of the host's other atoms, these have drawn together: N–N from 2.91 to 1.55 Å."}}, {"method": "HSE06", "charge": -1, "stable_for_fermi_levels_eV": [1.07, 1.33], "net_spin_μB": 1, "structure": "One Ti lies on a 4-fold site of Si, with 4 N at 1.77 to 1.91 Å. One Mg lies on a 4-fold site of Si, with 4 N at 1.93 to 2.02 Å. Those two atoms are 3.07 Å apart. Its largest moments, in μB, are 0.73 on N.", "energy_eV": {"HSE06": -3144.36}, "of_which_Kumagai_Oba_correction_eV": 0.159, "nearest_atoms": ["Ti -0.11 1.34 -0.75", "Mg 0.11 -1.34 0.75", "N 0.15 -0.40 -0.95", "N 1.67 1.97 -0.71", "N -0.97 1.78 -2.38", "N -0.96 1.72 0.92", "N 0.18 -0.37 2.41", "N -1.37 -2.58 0.73", "N 1.67 -2.62 0.73"], "next_state_found": {"method": "HSE06", "higher_by_eV": {"HSE06": 0.05}, "net_spin_μB": 1, "structure": "One Mg lies on a 4-fold site of Si, with 4 N at 1.92 to 2.00 Å. One Ti lies on a 4-fold site of Si, with 4 N at 1.77 to 1.91 Å. Those two atoms are 3.10 Å apart. Its largest moments, in μB, are 0.73 on N."}}, {"method": "HSE06", "charge": -2, "stable_for_fermi_levels_eV": [1.33, 4.98], "net_spin_μB": 0, "structure": "One Ti lies on a 4-fold site of Si, with 4 N at 1.76 to 1.92 Å. One Mg lies on a 4-fold site of Si, with 4 N at 1.94 to 1.96 Å. Those two atoms are 3.10 Å apart.", "energy_eV": {"HSE06": -3143.032}, "of_which_Kumagai_Oba_correction_eV": 0.703, "nearest_atoms": ["Ti -0.15 1.35 -0.75", "Mg 0.15 -1.35 0.75", "N 0.11 -0.38 -0.96", "N 1.63 1.99 -0.72", "N -1.01 1.81 -2.38", "N -1.00 1.76 0.92", "N 0.14 -0.35 2.41", "N 1.65 -2.59 0.72", "N -1.41 -2.52 0.73"], "next_state_found": {"method": "HSE06", "higher_by_eV": {"HSE06": 0.13}, "net_spin_μB": 0, "structure": "One Mg lies on a 4-fold site of Si, with 4 N at 1.94 to 1.95 Å. One Ti lies on a 4-fold site of Si, with 4 N at 1.75 to 1.91 Å. Those two atoms are 3.08 Å apart."}}, {"method": "HSE06", "charge": -3, "stable_for_fermi_levels_eV": [4.98, 5.78], "net_spin_μB": 1, "structure": "One Mg lies on a 4-fold site of Si, with 4 N at 1.93 to 1.96 Å. One Ti lies on a 4-fold site of Si, with 4 N at 1.85 to 1.97 Å. Those two atoms are 3.14 Å apart. Its largest moments, in μB, are 0.76 on Ti.", "energy_eV": {"HSE06": -3138.054}, "of_which_Kumagai_Oba_correction_eV": 1.677, "nearest_atoms": ["Mg 0.15 -1.38 -0.73", "Ti -0.15 1.38 0.73", "N 0.08 -0.44 0.95", "N 1.70 1.97 0.72", "N 0.17 -0.41 -2.43", "N -0.99 1.78 2.45", "N 1.65 -2.65 -0.74", "N -1.38 -2.60 -0.74", "N -0.99 1.73 -1.01"], "next_state_found": {"method": "HSE06", "higher_by_eV": {"HSE06": 0.08}, "net_spin_μB": 1, "structure": "One Mg lies on a 4-fold site of Si, with 4 N at 1.92 to 1.95 Å. One Ti lies on a 4-fold site of Si, with 4 N at 1.82 to 2.04 Å. Those two atoms are 3.02 Å apart. Its largest moments, in μB, are 0.86 on Ti."}}, {"method": "HSE06", "charge": -4, "stable_for_fermi_levels_eV": null, "net_spin_μB": 0, "structure": "One Mg lies on a 4-fold site of Si, with 4 N at 1.94 to 1.97 Å. One Ti lies 0.34 Å from a 4-fold site of Si, with 4 N at 1.86 to 1.97 Å. Those two atoms are 3.18 Å apart.", "energy_eV": {"HSE06": -3131.979}, "of_which_Kumagai_Oba_correction_eV": 2.944}, {"method": "HSE06", "charge": -5, "stable_for_fermi_levels_eV": null, "net_spin_μB": 1, "structure": "One Mg lies on a 4-fold site of Si, with 4 N at 1.90 to 1.99 Å. One Ti lies 0.33 Å from a 4-fold site of Si, with 4 N at 1.83 to 2.11 Å. Those two atoms are 3.12 Å apart. Of the host's other atoms, these have drawn together: Si–Si from 2.91 to 2.42 Å. Its largest moments, in μB, are 0.81 on Ti.", "energy_eV": {"HSE06": -3125.228}, "of_which_Kumagai_Oba_correction_eV": 4.571}], "search": {"charges_tried": [-6, -5, -4, -3, -2, -1, 0, 1, 2, 3, 4], "r2SCAN_relaxations_in_the_small_cell": 579, "r2SCAN_relaxations_in_the_main_cell": 62, "HSE06_relaxations": 39}, "host_crystal": {"lattice": "relaxed in r²SCAN", "primitive_cell_Å": ["0.0000 0.0000 -2.9056", "3.8027 -6.5865 0.0000", "-7.6055 0.0000 0.0000"], "atoms_Å": ["Si -4.0126 -3.9121 -2.1792", "Si 0.2099 -2.6744 -0.7264", "Si 1.3817 -5.4311 -0.7264", "Si -5.1844 -1.1554 -2.1792", "Si -2.2112 -1.5190 -2.1792", "Si -1.5916 -5.0676 -0.7264", "N -3.8027 -2.1955 -2.1792", "N 0.0000 -4.3910 -0.7264", "N -2.4278 -4.6168 -2.1792", "N -1.3750 -1.9697 -0.7264", "N -4.8211 -4.4109 -0.7264", "N 1.0184 -2.1756 -2.1792", "N 1.4094 -6.3806 -2.1792", "N -5.2121 -0.2059 -0.7264"], "static_permittivity_in_r2SCAN_xx_yy_zz": [7.7, 7.7, 7.7], "supercells": {"small": {"atoms": 84, "nearest_image_Å": 9.6}, "main": {"atoms": 168, "nearest_image_Å": 13.2, "matrix": [[0, 2, 1], [0, 1, -1], [-4, -1, 0]], "k_point": [0.105, -0.188, -0.292]}, "large": {"atoms": 336, "nearest_image_Å": 16.3}}}, "notes_on_the_results": {"notes_with_values_in_HSE06_unless_they_name_another_method": ["Mg_Si–Ti_Si(+1) has more bonds between the host's anions than at -2, so its further holes may be held by the rearranged host as much as by the defect.", "Mg_Si–Ti_Si(-3) has more electrons than such parts usually hold, near the conduction band, so some may be the host's own."]}, "run_times": ["search of many r²SCAN relaxations, four at a time, in the small cell, 14 runs (84 atoms): 572 to 1,765 s each on 16 vCPUs (AMD EPYC, Intel Xeon).", "r²SCAN relaxation, in the main cell, 64 runs: 46 to 935 s each on 8 vCPUs (AMD EPYC, Intel Xeon).", "HSE06 band edges, in the primitive cell (14 atoms): 13 s on 32 vCPUs (AMD EPYC).", "r²SCAN band edges, in the primitive cell, 2 runs (14 atoms): 4 to 16 s each on 32 vCPUs (AMD EPYC).", "HSE06 relaxation, in the main cell, 40 runs: 5 to 17 s each on one H100.", "r²SCAN relaxation, in the large cell: 35 s on 32 vCPUs (AMD EPYC).", "r²SCAN relaxation, in the large cell, 5 runs: 5 to 9 s each on one H100.", "PBE0 relaxation, in the main cell, 6 runs: 5 to 10 s each on one H100.", "PBE0 band edges, in the primitive cell (14 atoms): 11 s on 32 vCPUs (AMD EPYC)."]}